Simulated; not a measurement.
{"formula": "Ni5CuGa3", "space_group": "P6_3/mcm", "property": "Bader charges", "method": {"name": "r²SCAN, with Bader's analysis of the density", "program": "our DFT code", "known_error": "In our tests on over 100 crystals, our DFT code's and VASP's mean charges of an element differed by 0.01 e in the median, and by about 0.3 e at most, in perchlorates, where our DFT code's match a calculation with all the electrons."}, "notes": ["Sites are numbered by element in the order of the structure's list, and are given only where an element's atoms differ by 0.05 e or more.", "A Bader charge is not an oxidation state: in a salt it's usually smaller, and in an alloy it also counts how the atoms share the space.", "Our own script averages the atoms' charges, and gives any maximum of the density on a bond between two like atoms of a non-metal or metalloid to those atoms.", "Electrons between the atoms, as in an electride, count as an atom's unless the density has a maximum there."], "structure": {"cell": {"a": 6.973, "c": 4.96}, "sites": [["Ni", "4d", "1/3", "2/3", 0], ["Ni", "6g", 0.3143, 0, 0.25], ["Cu", "2b", 0, 0, 0], ["Ga", "6g", 0.646, 0, 0.25]], "relaxed_in": "r²SCAN", "starting_structure": "a calculated one from the Alexandria database"}, "values": {"mean_charges_e": {"Ni": -0.21, "Cu": 0.01, "Ga": 0.35}, "charges_of_unlike_sites_e": {"Ni1": -0.12, "Ni2": -0.28}, "mean_basin_volumes_Å3": {"Ni": 11.7, "Cu": 11.2, "Ga": 11.7}}, "ground_state": {"method": "r²SCAN", "program": "our DFT code", "energy_above_hull_meV_per_atom": 35, "magnetic_order": "none"}, "run_times": {"this_property": ["Our DFT code, r²SCAN single point with Bader charges (18 atoms, 490 k-points): 1.7 min on 4 vCPUs (Intel Xeon)."]}}